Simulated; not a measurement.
{"formula": "Sr2SnSe4", "space_group": "P2_1/m", "property": "Mössbauer parameters", "of": {"nucleus": "119Sn"}, "method": {"name": "r²SCAN+rVV10", "program": "dft", "known_error": "In our tests its isomer shifts missed 27 measured ones by 0.12 mm/s on average, and its splittings were typically a quarter off, and too large for tin(II)."}, "notes": ["The parameters are for atoms at rest. Velocities are for the γ ray of 23.87 keV. The splitting has the sign of eQVzz, for the excited level's tabulated quadrupole moment Q of −132 mb (Stone, IAEA, INDC(NDS)-0833, 2021).", "The isomer shift is against CaSnO₃ or SnO₂, from the density at the nucleus by a straight line that is fitted to the measured shifts of 27 sites. How well it ranks similar crystals hasn't been tested.", "Spin–orbit coupling is left out, which can move the gradients at and beside Sn. In our tests it moved some heavy elements' by next to nothing, and Bi's in Bi₂Se₃ by over half.", "The remaining notes are on the crystal's structure and ground state.", "The gap in r²SCAN+rVV10 is typically 20 to 30% too narrow, by our tests."], "values": {"sites": {"Sn": {"isomer_shift_mm_per_s": 1.44, "quadrupole_splitting_mm_per_s": 0.21, "Vzz_1e21_V_per_m2": -2.54, "asymmetry": 0.23, "Vzz_axis": "at 55° to its shortest bond (to Se)"}}}, "structure": {"cell": {"a": 7.216, "b": 7.162, "c": 8.464, "beta": 107.38}, "sites": [["Sr", "2e", 0.2281, 0.25, 0.0598], ["Sr", "2e", 0.2386, 0.25, 0.5574], ["Sn", "2e", 0.761, 0.25, 0.1914], ["Se", "2e", 0.567, 0.25, 0.8926], ["Se", "2e", 0.5715, 0.25, 0.3945], ["Se", "4f", 0.0048, 0.5129, 0.2543]], "relaxed_in": "r²SCAN+rVV10", "starting_structure": "a calculated one from the Alexandria database"}, "ground_state": {"method": "r²SCAN+rVV10", "program": "dft", "energy_above_hull_meV_per_atom": 51, "magnetic_order": "none"}, "notes_on_the_results": {"notes": ["By Löwdin's projections, Sn's valence shell holds 1.16 s and 2.13 p electrons, of which the p orbital along the axis of Vzz holds 0.72 electrons, and the two across it 0.70 each on average. These counts move charge from anions to cations, so they compare only between sites with like neighbours, and to about 0.03 electron. In our tests an imbalance of under 0.2 electron followed the gradient poorly. In a few test crystals an s electron was worth about +3.6 mm/s of shift, and a p electron −0.4.", "The remaining notes are on the crystal's structure and ground state.", "Another structure of this formula, one built by analogy with a form of Sr₂GeSe₄, in space group Ama2, lies 38 meV per atom below the crystal."]}, "run_times": {"this_property": ["r²SCAN+rVV10 single point with electric field gradients (14 atoms, 96 k-points): 16 s on 16 vCPUs (AMD EPYC).", "r²SCAN+rVV10 single point (14 atoms, 96 k-points): 22 s on 16 vCPUs (AMD EPYC).", "Together these used 10 vCPU-minutes."]}}